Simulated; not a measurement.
{"formula": "RbUSeS", "space_group": "R3m", "property": "orbital make-up of the electronic states", "method": {"name": "r²SCAN+rVV10, with Löwdin's projections of the states", "program": "our DFT code", "known_error": "In our tests on 61 crystals, our DFT code and VASP agreed within 0.05 eV on a centre and 1 point on a share nine times in ten, but another choice of orbitals often changes a share by 10 to 60% of itself, and typically moves a centre by 0.1 eV, or by 0.3 for an early metal's d and 0.7 for a metal's p."}, "notes": ["Our DFT code projects the states on free atoms' orbitals, made orthogonal by Löwdin's method, and our own script averages over energy, so counts and shares are approximate.", "A shell's centre is the mean energy of the middle 80% of its filled states, over all its element's atoms, and its marks are the means around their 10% and 90% points. Its count includes its share of the bonds, so a formally empty shell has one too.", "Energies are from the Fermi level, and states are counted down to −12 eV, or −17 for Rb 4p, U 6d, Se 4p and S 3p. A shell may have gaps between its marks, so its centre is a mean and needn't be a level. Weight in a distant band can pull a mark far out, and the centre too.", "In reality the 5f states of U are much changed by spin–orbit coupling and by correlation, which are left out, so their figures are only a rough guide.", "Densities of states are of both spins, and are converged to about 5%, except beside narrow peaks and in dips. Those at the Fermi level are averaged over about 0.1 eV, so beside a steep edge they take in its tail.", "The empty d shell of Rb isn't projected on, though those of Ca, Sr and Ba are. So the other atoms' figures take in part of that weight, and can read up to about a fifth higher than they would beside one of those three.", "The rest of the states lies in shells that aren't named, such as most elements' outer s, or in no orbital, as between the atoms. Most metals' empty p shells aren't projected on, so their neighbours' counts and shares take in part of that weight.", "The d shell of U is wide enough to take in part of the neighbours' states, so its weight in the filled states and at the Fermi level can be too high.", "These states are calculated without spin–orbit coupling, which would split Rb 4p and Se 4p.", "The remaining notes are on the crystal's structure and ground state.", "A partly filled 5f shell has several states in r²SCAN, and a calculation can end in one that is up to 0.1 eV per atom above the lowest, with another gap and another ranking of the magnetic orders.", "The ground state's moments on uranium are the spins alone, without the orbital moments that spin–orbit coupling brings. The real moments on uranium, and their order, may be quite different, or they may vanish.", "r²SCAN puts the filled 5f levels of uranium too high and the empty ones too low, which can close a gap, and then makes its magnetic order unreliable.", "r²SCAN+rVV10 can give a metal moments that are too large, or that the real one lacks, and can choose the wrong order."], "caution": "The crystal's structure or ground state is in some doubt; see the notes after the results.", "structure": {"cell": {"a": 4.173, "c": 23.883}, "sites": [["Rb", "3a", 0, 0, 0], ["U", "3a", 0, 0, 0.1742], ["Se", "3a", 0, 0, 0.7697], ["S", "3a", 0, 0, 0.5708]], "relaxed_in": "r²SCAN+rVV10", "starting_structure": "a calculated one from the Alexandria database"}, "values": {"filled_shells": {"Rb 4p": {"electrons_per_atom": 6.0, "centre_eV": -12.76, "lower_mark_eV": -13.4, "upper_mark_eV": -12.5}, "U 6d": {"electrons_per_atom": 2.1, "centre_eV": null, "lower_mark_eV": null, "upper_mark_eV": -1.8}, "U 5f": {"electrons_per_atom": 3.1, "centre_eV": -0.77, "lower_mark_eV": -2.7, "upper_mark_eV": -0.3}, "Se 4p": {"electrons_per_atom": 4.7, "centre_eV": -3.54, "lower_mark_eV": -4.7, "upper_mark_eV": -2.9}, "S 3p": {"electrons_per_atom": 4.7, "centre_eV": -4.08, "lower_mark_eV": -5.0, "upper_mark_eV": -3.1}}, "states_at_the_fermi_level_per_eV_per_atom": 0.1, "mean_states_per_eV_per_atom_in_ranges_from_the_fermi_level": {"−1.5 to 0 eV": 0.5, "−0.3 to 0 eV": 0.35, "0 to 0.3 eV": 0.12, "0 to 1.5 eV": 0.93}, "shares_at_the_fermi_level_percent": {"U 5f": 61, "U 6d": 22, "Se 4p": 6, "S 3p": 6, "the rest": 5}, "states_at_the_fermi_level_per_eV_per_atom_of_its_element": {"U 6d": 0.091, "U 5f": 0.25, "Se 4p": 0.025, "S 3p": 0.023}}, "ground_state": {"method": "r²SCAN+rVV10", "program": "our DFT code", "energy_above_hull_meV_per_atom": 25, "magnetic_order": "ferromagnetic", "kind_of_order_is_decided_in_this_method": false}, "notes_on_the_results": {"notes": ["Part of U 6d lies far down, among the s bands, which pull its lower mark down to −13.6 eV, and can pull its centre too, which comes out at −5.09 eV, so neither is given as a value.", "Within 1.5 eV of the Fermi level the density of states, per eV and atom and averaged over about 0.1 eV, is highest (2.24) at the upper end of that range. Unaveraged, it is under 0.002, as in a gap or a very light band, from about −2.67 to −0.87 eV.", "The remaining notes are on the crystal's structure and ground state.", "The magnetic order is undecided, since the lowest states are too close to rank with confidence.", "The ground state's bands, in r²SCAN+rVV10, touch or overlap only slightly, and that functional can close a real gap.", "Spin–orbit coupling takes the ground state's density of states at the Fermi level from 0.10 to 0.13 per eV per atom."]}, "run_times": {"this_property": ["Our DFT code, r²SCAN+rVV10 single point with density of states (4 atoms, 10×10×10 k-mesh, 18×18×18 k-mesh for the density of states, spin-polarised): 98 s on 16 vCPUs (Intel Xeon)."]}}